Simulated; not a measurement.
{"formula": "TbAlTeO6", "space_group": "P312", "property": "Bader charges", "method": {"name": "r²SCAN, with Bader's analysis of the density", "program": "our DFT code", "known_error": "In our tests on ten compounds of lanthanides with 4f in the core, our DFT code's charge on the lanthanide was 0.03 to 0.08 e higher than VASP's, and no other element's differed by more."}, "notes": ["A Bader charge is not an oxidation state: in a salt it's usually smaller, and in an alloy it also counts how the atoms share the space.", "Our own script averages the atoms' charges, and gives any maximum of the density on a bond between two like atoms of a non-metal or metalloid to those atoms.", "The values leave out spin–orbit coupling.", "The remaining notes are on the crystal's structure and ground state.", "Tb is calculated as trivalent, with its 4f electrons held in the core, so their moment and levels are left out. Its PAW file is pslibrary's, regenerated with an added f projector that was set by agreement with VASP.", "Tb's filled 4f level can really lie above the anions' bands, and narrow the gap greatly.", "The gap in r²SCAN is usually too narrow, unless a real 4f level lies inside it.", "The ground state's values with spin–orbit coupling are our DFT code's without it, plus the changes that VASP finds in r²SCAN, since our DFT code can't add it with our PAW files that hold 4f electrons in the core."], "structure": {"cell": {"a": 5.021, "c": 4.924}, "sites": [["Tb", "1a", 0, 0, 0], ["Al", "1d", "1/3", "2/3", 0.5], ["Te", "1f", "2/3", "1/3", 0.5], ["O", "6l", 0.0018, 0.3675, 0.7149]], "relaxed_in": "r²SCAN", "starting_structure": "a calculated one from the Alexandria database"}, "values": {"mean_charges_e": {"Tb": 2.34, "Al": 2.59, "Te": 3.47, "O": -1.4}, "mean_basin_volumes_Å3": {"Tb": 14.3, "Al": 3.2, "Te": 8.3, "O": 13.6}}, "ground_state": {"method": "r²SCAN", "program": "our DFT code", "energy_above_hull_meV_per_atom": 0, "magnetic_order_without_4f_moments": "none"}, "run_times": {"this_property": ["Our DFT code, r²SCAN single point with Bader charges (9 atoms, 8×8×8 k-mesh): 12 s on 4 vCPUs (AMD EPYC)."]}}